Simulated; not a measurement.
{"formula": "K3Li2PtF9", "space_group": "P-3m1", "property": "band gap", "method": {"name": "HSE06, without phonons or spin–orbit coupling, but for the values that name the coupling", "program": "dft", "known_error": "We have no test on such crystals, and in our tests on nine compounds of Pd, Pt or Ir without moments, none an oxide, fluoride or chloride, HSE06 missed the measured gap by 0.3 eV on average, either way."}, "notes": ["If this gap lies between the filled and the empty d levels of Pt, excitations within that shell can absorb light far below it.", "The change that spin–orbit coupling makes to the gap is from HSE06 made self-consistent with it."], "values": {"band_gap_eV": 4.78, "gap_type": "indirect", "valence_top_at": "A", "conduction_bottom_at": "L", "least_direct_gap_eV": 4.87, "least_direct_gap_at": "L", "band_gap_with_spin_orbit_eV": 4.67, "gap_type_with_spin_orbit": "indirect, but nearly direct", "least_direct_gap_with_spin_orbit_eV": 4.68}, "structure": {"cell": {"a": 5.712, "c": 7.211}, "sites": [["K", "1a", 0, 0, 0], ["K", "2d", "1/3", "2/3", 0.2963], ["Li", "2d", "1/3", "2/3", 0.8898], ["Pt", "1b", 0, 0, 0.5], ["F", "3e", 0.5, 0, 0], ["F", "6i", 0.1608, 0.8392, 0.6549]], "relaxed_in": "r²SCAN", "starting_structure": "a calculated one from the Alexandria database"}, "ground_state": {"method": "r²SCAN", "program": "dft", "energy_above_hull_meV_per_atom": 22, "band_gap_eV": 3.21, "band_gap_with_spin_orbit_eV": 2.97, "magnetic_order": "none"}, "run_times": {"this_property": ["HSE06 single point with band energies, 2 runs (15 atoms): 11 s (36 k-points, bands at 4 k-points) and 15 s (18 k-points, bands at 1 k-point) on 16 vCPUs.", "HSE06+SOC single point with band energies (15 atoms, 18 k-points, bands at 1 k-point): 59 s on 16 vCPUs (Intel Xeon).", "Together these used 23 vCPU-minutes."]}}